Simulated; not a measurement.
{"material": "amorphous SiO₂/largely crystalline HfO₂ with an oxide layer of 75% B and 25% Ag", "family": "dipole layers between amorphous silica and largely crystalline hafnia", "design": {"dopant": "Ag", "codopant": "B", "share": 75}, "added_cations_1e14_per_cm2": {"Ag": 1.81, "B": 5.44}, "method": "Learned potentials made this structure. NEP89 quenched the two films, and PET-MAD relaxed them, and then, with every mass set to 25 u, melted the middle of the stack at 5000 K, held it at 3200 K for 4.5 ps, cooled it to 1400 K in 9 ps and then to 100 K, and relaxed it. r²SCAN at 500 eV (PAW, Γ point, dipole correction) then relaxed it for up to 12 steps, towards 0.12 eV/Å. Atoms tagged 0 stayed where the potentials put them, and those tagged 2 moved as one body. The undoped stacks' and crystalline oxides' values were calculated beforehand in the DFT code, with the same PAW files. A threshold shift is the vacuum step of a blank, which is the same stack with a layer of HfO₂, less this stack's.", "check_against_measurements": "This method missed its check: for six elements, differences between mean shifts were 0.32 V off, where 0.25 was allowed and predicting no change gives 0.44. That supports a large change's direction, and not its size. The other quantities are unchecked. No measured shift was compared for Ag. No measured shift was compared for B.", "limits": "There is no silicon channel, gate metal or fixed charge, and the layer was put at the interface by hand. The potentials have no explicit long-range electrostatics. PET-MAD's energies favour large dipoles more than r²SCAN's do, so it probably exaggerates differences between layers. The slab's free faces can set its gap. The melt's height is fixed by an assumed volume for each oxide, which the added thickness mostly repeats.", "note": "This is one small glass. Its step scatters from glass to glass by 0.6 to 1.2 V, depending on the layer, so only the mean of many is a prediction. A state's shares are as the DFT code divides it among the atoms, and another division would give other shares.", "zero_of_the_shifts": "The blank only adds HfO₂ to HfO₂, which should shift nothing, yet its vacuum step lies 0.26 ± 0.05 V from that of the stack with no layer, for an unknown cause. So the zero of these shifts is unsure by about that much, and those from the blank were mostly more negative than the measured ones.", "threshold_shift_of_all_cells_V": {"mean": -0.613, "standard_error": 0.095, "cells": 127, "mean_from_the_stack_with_no_layer": -0.352}, "r2SCAN": {"vacuum_step_hafnia_less_silica_eV": 0.217, "slab_gap_eV": 2.486, "highest_filled_state_shares": {"O": 0.46, "Si": 0.01, "Hf": 0.02, "B": 0.01, "Ag": 0.5}, "lowest_empty_state_shares": {"O": 0.41, "Si": 0.07, "Hf": 0.0, "B": 0.01, "Ag": 0.51}, "threshold_shift_V": -1.632, "largest_force_left_eV_per_angstrom": 0.081, "dopants": {"Ag": {"effective_coordination_number": 2.86, "oxygen_bond_angstrom": 2.333, "share_of_its_oxygens_on_Si": 0.67, "share_of_its_oxygens_on_Hf": 0.33}, "B": {"effective_coordination_number": 2.98, "oxygen_bond_angstrom": 1.372, "share_of_its_oxygens_on_Si": 0.19, "share_of_its_oxygens_on_Hf": 0.69}}, "Si_O_Si_bridges": 45, "oxygens_on_one_Si": 6, "O_O_bonds": 0}, "structure_from_the_learned_potentials": {"cell_angstrom": [10.5, 10.5, 29.0], "elements": "O O O O O Si Si O Si Si Si O Si Si O O O Si O Si Si O O Si Si Si O O O O O Si O O O O O O O O Si O O O Si O O O O O O O O Si O O O Si Si O Si Si Si O Si O Si O O O O O Hf O O O Hf O Hf O O O O O O O Hf O O O Hf Hf O O O O Hf O O O O O O Hf Hf O Hf O Hf O O Hf O O Hf Hf O O Hf O Hf O Hf O Hf O Hf O O Hf O Hf O O Hf O O O O O O O Hf Hf B O O B Ag O O B O B Ag O B B O O O O", "tags": "101011000000111100101101001100010011001110100001010111001011010010110110211222221212112212212221212111111112222111222112211211122212121221211211111111111111111111", "positions_angstrom": [[9.622, 7.405, 10.002], [6.463, 9.793, 5.484], [8.025, 7.261, 11.928], [7.145, 3.904, 5.865], [5.443, 8.39, 11.915], [9.26, 0.903, 9.212], [5.062, 9.721, 6.322], [4.737, 3.018, 6.408], [2.286, 0.317, 6.402], [1.471, 7.931, 7.671], [6.609, 5.971, 8.757], [3.157, 4.156, 8.138], [1.442, 5.483, 12.182], [9.198, 6.321, 11.127], [1.35, 8.307, 9.251], [1.571, 4.26, 13.244], [5.326, 6.929, 8.383], [5.747, 4.28, 6.6], [2.247, 6.798, 12.655], [3.699, 2.698, 7.598], [0.1, 8.675, 10.184], [5.358, 2.981, 11.225], [3.79, 0.089, 5.766], [6.01, 3.244, 12.713], [8.681, 3.822, 6.433], [6.807, 9.943, 8.752], [9.832, 10.095, 10.007], [3.001, 9.272, 12.303], [4.597, 8.189, 6.212], [6.177, 4.528, 8.151], [0.676, 4.201, 8.777], [4.279, 2.028, 10.433], [8.748, 3.639, 8.053], [8.982, 10.395, 5.545], [10.375, 5.97, 12.17], [6.544, 6.245, 10.352], [1.889, 9.407, 7.114], [8.011, 6.479, 8.037], [9.682, 2.277, 9.986], [7.617, 0.797, 9.195], [2.172, 4.044, 9.506], [4.516, 2.015, 8.817], [5.437, 2.091, 13.675], [9.978, 0.842, 7.761], [9.97, 1.032, 6.145], [5.452, 10.163, 7.861], [8.366, 7.775, 5.722], [2.75, 2.732, 10.386], [2.732, 6.909, 7.419], [0.547, 8.736, 11.731], [0.962, 0.732, 5.538], [1.108, 8.661, 14.14], [4.496, 0.518, 11.153], [1.776, 8.341, 12.732], [9.45, 2.54, 5.786], [2.49, 1.681, 7.275], [5.554, 4.652, 13.34], [7.912, 9.303, 6.063], [4.527, 9.742, 12.238], [6.857, 8.928, 10.005], [9.066, 6.73, 6.777], [6.658, 7.721, 11.072], [4.341, 6.862, 7.073], [4.889, 5.607, 6.168], [5.968, 0.758, 14.435], [9.337, 5.275, 6.095], [9.68, 3.786, 9.345], [5.611, 0.954, 16.003], [0.046, 7.358, 7.107], [2.047, 5.153, 10.7], [8.991, 4.892, 10.341], [7.828, 9.237, 7.697], [9.581, 9.374, 21.976], [0.364, 9.597, 16.1], [1.685, 5.893, 19.663], [0.194, 0.625, 21.696], [6.913, 7.624, 23.067], [5.761, 2.374, 23.506], [4.322, 2.372, 21.986], [2.953, 9.366, 23.448], [1.284, 4.432, 17.648], [0.509, 5.875, 23.512], [7.653, 3.214, 12.812], [5.762, 5.878, 23.506], [2.992, 2.325, 17.533], [9.249, 7.533, 17.755], [6.914, 4.125, 23.072], [2.952, 5.869, 23.46], [4.467, 6.784, 15.119], [0.195, 4.123, 21.699], [9.579, 2.375, 21.979], [2.772, 7.681, 19.313], [2.916, 0.623, 21.501], [5.442, 4.122, 21.69], [2.953, 2.365, 23.465], [8.615, 10.184, 17.65], [9.58, 5.875, 21.975], [4.116, 2.525, 19.762], [0.51, 2.372, 23.516], [4.375, 0.312, 18.358], [5.033, 3.837, 16.493], [8.48, 3.453, 15.132], [0.968, 2.8, 15.048], [4.43, 8.495, 16.022], [5.159, 2.162, 17.557], [6.453, 9.859, 19.141], [2.496, 0.941, 19.346], [5.443, 7.621, 21.681], [4.324, 5.871, 21.986], [2.919, 7.61, 21.5], [8.2, 2.378, 23.444], [7.434, 8.351, 17.936], [8.983, 4.335, 17.337], [4.313, 5.88, 19.709], [1.662, 7.62, 23.085], [1.66, 4.12, 23.092], [8.169, 4.124, 21.487], [9.454, 9.587, 19.863], [2.684, 4.084, 19.414], [8.169, 0.629, 21.487], [6.91, 0.625, 23.069], [9.38, 5.511, 19.764], [0.09, 9.349, 18.142], [8.201, 9.375, 23.437], [0.083, 5.986, 18.277], [2.723, 9.502, 15.664], [1.144, 2.568, 16.998], [2.917, 4.112, 21.508], [0.511, 9.372, 23.513], [4.326, 9.371, 21.978], [6.261, 4.672, 19.096], [1.662, 0.62, 23.087], [3.896, 7.801, 17.704], [0.197, 7.625, 21.691], [8.094, 3.973, 19.296], [5.762, 9.374, 23.499], [8.201, 5.878, 23.439], [0.788, 0.866, 17.993], [8.172, 7.622, 21.484], [1.77, 9.516, 19.438], [6.411, 8.608, 16.333], [5.44, 0.624, 21.684], [8.14, 0.648, 19.356], [5.571, 5.204, 15.222], [5.645, 5.881, 19.198], [1.212, 7.619, 17.937], [6.31, 6.989, 18.818], [1.439, 9.266, 15.337], [8.994, 10.271, 15.303], [4.979, 10.085, 13.775], [9.93, 3.278, 13.274], [8.649, 3.304, 13.752], [7.476, 0.419, 14.016], [0.658, 3.435, 13.888], [8.789, 9.714, 12.636], [6.952, 2.182, 18.508], [8.304, 4.432, 16.113], [5.072, 9.922, 19.131], [1.466, 2.625, 19.721], [9.185, 2.334, 19.815], [7.441, 5.45, 15.864], [4.312, 9.137, 19.928]]}, "structure_after_r2SCAN": {"cell_angstrom": [10.5, 10.5, 29.0], "elements": "O O O O O Si Si O Si Si Si O Si Si O O O Si O Si Si O O Si Si Si O O O O O Si O O O O O O O O Si O O O Si O O O O O O O O Si O O O Si Si O Si Si Si O Si O Si O O O O O Hf O O O Hf O Hf O O O O O O O Hf O O O Hf Hf O O O O Hf O O O O O O Hf Hf O Hf O Hf O O Hf O O Hf Hf O O Hf O Hf O Hf O Hf O Hf O O Hf O Hf O O Hf O O O O O O O Hf Hf B O O B Ag O O B O B Ag O B B O O O O", "tags": "101011000000111100101101001100010011001110100001010111001011010010110110211222221212112212212221212111111112222111222112211211122212121221211211111111111111111111", "positions_angstrom": [[9.614, 7.499, 9.995], [6.463, 9.793, 5.484], [8.028, 7.292, 11.912], [7.145, 3.904, 5.865], [5.502, 8.499, 11.944], [9.268, 0.922, 9.221], [5.062, 9.721, 6.322], [4.737, 3.018, 6.408], [2.286, 0.317, 6.402], [1.471, 7.931, 7.671], [6.609, 5.971, 8.757], [3.157, 4.156, 8.138], [1.481, 5.561, 12.067], [9.208, 6.385, 11.093], [1.361, 8.32, 9.246], [1.546, 4.276, 13.04], [5.326, 6.929, 8.383], [5.747, 4.28, 6.6], [2.316, 6.836, 12.568], [3.699, 2.698, 7.598], [0.141, 8.727, 10.211], [5.297, 3.178, 11.071], [3.79, 0.089, 5.766], [5.889, 3.557, 12.554], [8.681, 3.822, 6.433], [6.807, 9.943, 8.752], [9.869, 10.142, 10.024], [3.066, 9.338, 12.3], [4.597, 8.189, 6.212], [6.177, 4.528, 8.151], [0.676, 4.201, 8.777], [4.261, 2.106, 10.415], [8.748, 3.639, 8.053], [8.982, 10.395, 5.545], [10.424, 6.076, 12.091], [6.532, 6.266, 10.35], [1.889, 9.407, 7.114], [8.011, 6.479, 8.037], [9.678, 2.303, 9.983], [7.626, 0.793, 9.194], [2.171, 4.07, 9.482], [4.516, 2.015, 8.817], [5.326, 2.385, 13.493], [9.978, 0.842, 7.761], [9.97, 1.032, 6.145], [5.452, 10.163, 7.861], [8.366, 7.775, 5.722], [2.711, 2.756, 10.358], [2.732, 6.909, 7.419], [0.628, 8.784, 11.738], [0.962, 0.732, 5.538], [1.283, 8.61, 14.192], [4.53, 0.619, 11.132], [1.859, 8.375, 12.734], [9.45, 2.54, 5.786], [2.49, 1.681, 7.275], [5.335, 4.962, 13.1], [7.912, 9.303, 6.063], [4.57, 9.86, 12.222], [6.853, 8.92, 9.982], [9.066, 6.73, 6.777], [6.651, 7.741, 11.08], [4.341, 6.862, 7.073], [4.889, 5.607, 6.168], [5.946, 1.123, 14.302], [9.337, 5.275, 6.095], [9.678, 3.808, 9.346], [5.598, 1.381, 15.845], [0.046, 7.358, 7.107], [2.096, 5.251, 10.588], [9.008, 4.959, 10.296], [7.828, 9.237, 7.697], [9.505, 9.793, 21.626], [0.326, 10.027, 15.772], [1.585, 6.286, 19.305], [0.118, 1.043, 21.346], [6.837, 8.043, 22.716], [5.686, 2.793, 23.156], [4.246, 2.791, 21.636], [2.877, 9.784, 23.098], [1.12, 4.777, 17.308], [0.433, 6.293, 23.162], [7.524, 3.612, 12.639], [5.686, 6.296, 23.156], [2.885, 2.696, 17.206], [9.172, 7.955, 17.418], [6.838, 4.544, 22.722], [2.876, 6.288, 23.11], [4.392, 7.312, 14.769], [0.119, 4.541, 21.349], [9.503, 2.793, 21.628], [2.697, 8.071, 18.967], [2.84, 1.041, 21.151], [5.366, 4.541, 21.34], [2.877, 2.784, 23.115], [8.559, 10.614, 17.304], [9.504, 6.293, 21.624], [4.064, 2.965, 19.393], [0.434, 2.79, 23.166], [4.306, 0.757, 18.066], [4.854, 4.3, 16.226], [8.493, 3.862, 14.889], [0.805, 2.848, 14.777], [4.4, 8.998, 15.724], [5.058, 2.658, 17.366], [6.384, 10.294, 18.824], [2.414, 1.301, 19.038], [5.367, 8.039, 21.33], [4.249, 6.289, 21.635], [2.843, 8.029, 21.15], [8.125, 2.797, 23.094], [7.367, 8.77, 17.656], [8.805, 4.864, 17.035], [4.216, 6.297, 19.346], [1.586, 8.038, 22.735], [1.584, 4.538, 22.742], [8.094, 4.543, 21.137], [9.35, 9.973, 19.513], [2.569, 4.493, 19.08], [8.093, 1.047, 21.136], [6.834, 1.044, 22.719], [9.297, 5.943, 19.43], [0.008, 9.72, 17.823], [8.125, 9.794, 23.086], [-0.017, 6.38, 17.926], [2.695, 10.077, 15.418], [1.038, 2.885, 16.728], [2.841, 4.531, 21.158], [0.435, 9.791, 23.163], [4.25, 9.789, 21.628], [6.124, 5.042, 18.703], [1.586, 1.039, 22.737], [3.826, 8.249, 17.367], [0.122, 8.044, 21.341], [7.994, 4.407, 18.987], [5.686, 9.793, 23.149], [8.126, 6.297, 23.088], [0.679, 1.234, 17.753], [8.096, 8.041, 21.134], [1.68, 9.883, 19.117], [6.378, 9.043, 16.044], [5.364, 1.043, 21.334], [8.086, 1.086, 19.008], [5.379, 5.651, 14.946], [5.541, 6.27, 18.824], [1.144, 8.002, 17.574], [6.239, 7.367, 18.469], [1.464, 9.609, 15.149], [9.03, 10.779, 14.987], [5.025, 10.33, 13.719], [9.825, 3.437, 12.997], [8.57, 3.621, 13.526], [7.44, 0.861, 13.783], [0.552, 3.507, 13.633], [8.598, 9.767, 12.566], [6.892, 2.618, 18.225], [8.177, 4.873, 15.794], [5.006, 10.353, 18.814], [1.409, 3.002, 19.412], [9.127, 2.777, 19.456], [7.286, 5.832, 15.435], [4.235, 9.549, 19.58]]}, "run_times": ["melt and quench of 2 cells with the learned potential PET-MAD, 64 runs (162 atoms): 2,825 to 5,617 s each on 4 vCPUs (AMD EPYC, Intel Xeon).", "r²SCAN relaxation, 127 runs (162 atoms): 125 to 1,172 s each on 16 vCPUs (AMD EPYC, Intel Xeon).", "HSE06 single point, 4 runs (162 atoms): 470 to 717 s each on 16 vCPUs (AMD EPYC, Intel Xeon)."]}